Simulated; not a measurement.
{"formula": "C10H10CdCl4N2", "space_group": "C2/c", "property": "orbital make-up of the electronic states", "method": {"name": "r²SCAN+rVV10, with Löwdin's projections of the states", "program": "our DFT code", "known_error": "In our tests on 61 crystals, our DFT code and VASP agreed within 0.05 eV on a centre and 1 point on a share nine times in ten, but another choice of orbitals often changes a share by 10 to 60% of itself, and typically moves a centre by 0.1 eV, or by 0.3 for an early metal's d and 0.7 for a metal's p."}, "notes": ["Our DFT code projects the states on free atoms' orbitals, made orthogonal by Löwdin's method, and our own script averages over energy, so counts and shares are approximate.", "A shell's centre is the mean energy of the middle 80% of its filled states, over all its element's atoms, and its marks are the means around their 10% and 90% points. Its count includes its share of the bonds, so a formally empty shell has one too.", "In our tests against measurement (in arXiv:1505.05245 and arXiv:2007.11150), r²SCAN put the d states of Zn and Cd 1.6 to 3.2 eV too high.", "Energies are from the valence-band top, and states are counted down to −12 eV, or −17 for Cd 4d. A shell may have gaps between its marks, so its centre is a mean and needn't be a level. Weight in a distant band can pull a mark far out, and the centre too.", "The shares of the highest filled and the lowest empty state are means over any states that are degenerate with them. Those within 0.3 eV can differ, since a flatter band nearby can outweigh that state.", "The rest of the states lies in shells that aren't named, such as most elements' outer s, or in no orbital, as between the atoms. Most metals' empty p shells aren't projected on, so their neighbours' counts and shares take in part of that weight.", "The remaining notes are on the crystal's structure and ground state.", "The gap in r²SCAN+rVV10 is typically 20 to 30% too narrow, by our tests."], "caution": "Some of these results are doubtful; see the notes after them.", "values": {"filled_shells": {"N 2p": {"electrons_per_atom": 3.3, "centre_eV": -6.98, "lower_mark_eV": -11.0, "upper_mark_eV": -2.9}, "H 1s": {"electrons_per_atom": 0.6, "centre_eV": -6.37, "lower_mark_eV": -10.1, "upper_mark_eV": -3.8}, "Cd 4d": {"electrons_per_atom": 10.0, "centre_eV": -6.15, "lower_mark_eV": -6.4, "upper_mark_eV": -5.7}, "C 2p": {"electrons_per_atom": 2.7, "centre_eV": -5.24, "lower_mark_eV": -9.6, "upper_mark_eV": -1.7}, "Cl 3p": {"electrons_per_atom": 5.7, "centre_eV": -0.85, "lower_mark_eV": -2.4, "upper_mark_eV": -0.2}}, "shares_within_0.3_eV_of_the_valence_band_top_percent": {"Cl 3p": 93, "Cd 4d": 3, "C 2p": 2, "the rest": 1}, "shares_within_0.3_eV_of_the_conduction_band_bottom_percent": {"C 2p": 73, "N 2p": 23, "Cl 3p": 1, "the rest": 3}, "shares_of_the_highest_filled_state_percent": {"Cl 3p": 89, "Cd 4d": 5, "C 2p": 5, "the rest": 1}, "shares_of_the_lowest_empty_state_percent": {"C 2p": 73, "N 2p": 22, "Cl 3p": 1, "the rest": 3}}, "structure": {"cell": {"a": 15.44, "b": 12.705, "c": 6.924, "beta": 114.17}, "sites": [["N", "8f", 0.2287, 0.0864, 0.1436], ["H", "8f", 0.0485, 0.2494, 0.9065], ["H", "8f", 0.0755, 0.0857, 0.3244], ["H", "8f", 0.2131, 0.2446, 0.1868], ["H", "8f", 0.2031, 0.411, 0.74], ["H", "8f", 0.2399, 0.0732, 0.6016], ["Cd", "4e", 0, 0.4162, 0.25], ["C", "8f", 0.0481, 0.0825, 0.8351], ["C", "8f", 0.0875, 0.1762, 0.94], ["C", "8f", 0.1021, 0.0098, 0.3954], ["C", "8f", 0.1785, 0.1759, 0.0959], ["C", "8f", 0.1933, 0.0056, 0.5496], ["Cl", "8f", 0.1053, 0.4389, 0.0258], ["Cl", "8f", 0.1153, 0.2768, 0.4924]], "relaxed_in": "r²SCAN+rVV10", "starting_structure": "a measured one from the Crystallography Open Database"}, "ground_state": {"method": "r²SCAN+rVV10", "program": "our DFT code", "energy_above_hull_meV_per_atom": 182, "magnetic_order": "none"}, "notes_on_the_results": {"notes": ["What a shell has below the lowest energy that is counted, as in the 2s bands of N, O and F, is left out, so its count can be short. That limit may run through a band here, so the marks and centres of N 2p and H 1s may depend on it."]}, "run_times": {"this_property": ["Our DFT code, r²SCAN+rVV10 single point with density of states (54 atoms, 36 k-points, 324-point k-mesh for the density of states): 84 s on 16 vCPUs (AMD EPYC)."]}}